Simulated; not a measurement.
{"title": "On fluorinated monoclinic HfO₂(-111), with 18.3 F per nm², HCl hands one Cl to one Hf atom, and leaves with one of the surface's halogen atoms", "sort": "barrier of a ligand exchange", "process": "A model of a step in thermal atomic layer etching. Materials and reagents are varied systematically, so this pair needn't be a known or workable etch.", "equation": "F* + HCl → Cl* + HF", "notation": "A star marks what is bound to the surface. Each gas is the one written molecule, though some would condense or form dimers, as those of Al and Ga do strongly.", "surface": "fluorinated monoclinic HfO₂(-111), with 18.3 F per nm². The reacting atom is one of the top Hf atoms, chosen for its bonds to F. It starts with 5 F and 3 O as neighbours, of which 1 F is terminal. Only paths that hand the ligand to that atom were searched.", "series": [{"series": "On fluorides and fluorinated surfaces, HCl hands one Cl to a metal atom, and leaves with one of the surface's halogen atoms", "what_changes": "the surface", "here": "fluorinated monoclinic HfO₂(-111), with 18.3 F per nm²"}, {"series": "On fluorinated monoclinic HfO₂(-111), with 18.3 F per nm², a reagent hands one Cl to one Hf atom, and leaves with one of the surface's halogen atoms", "what_changes": "the reagent", "here": "HCl"}, {"series": "On fluorinated monoclinic HfO₂(-111), with 18.3 F per nm², HL hands one L to one Hf atom, and leaves with one of the surface's halogen atoms", "what_changes": "the ligand L", "here": "Cl"}], "method": {"slab": "The slab was cut from the bulk crystal, with 3 trilayers, of which the lowest is held. Some of the top layer's O were each exchanged for two F, at places that were sought with the learned potential PET-MAD and ranked in r²SCAN+rVV10. That layer is an oxyfluoride, with about a quarter of the F below the surface. Its back has the same ending, which is held too. For this record DFT relaxed all but the 48 held atoms of the slab's 132 (Hf₃₆O₄₈F₄₈), in a periodic cell of 11.87 by 12.09 Å at 114° (1.31 nm²) that is 25 Å high.", "dft": "Plane-wave PAW DFT, with a cutoff of 570 eV (around which the plane waves fade out), the Γ point alone, Gaussian smearing of 0.02 eV and a dipole correction. Each gas is one molecule in a box, at the same cutoff. Structures were converged on r²SCAN+rVV10's own forces, to 0.03 eV/Å unless a doubt says otherwise, by our optimiser, in which a learned potential only chooses the next point. Each energy is then a single point with a search for lower electronic states, magnetic ones included. The values in HSE06-D3(BJ), rev-vdW-DF2, RPBE and ωB97M-V are such single points on r²SCAN+rVV10's structures, and not those methods' own minima or saddles. RPBE has no dispersion term, so can put a state that dispersion binds, as it does a large adsorbed molecule, far too high.", "search": "Paths were searched with the potential PET-MAD (PET-MAD-S 1.6, learned from r²SCAN without spin), with D3(BJ) added. From 15 choices of reacting atoms it relaxed 160 poses with the bonds half made, tried to climb from 22 of them to saddles, and drove the bonds from 20 other starts, and found 29 paths, repeats included. The choices were of these sorts: H goes to a terminal F of the same Hf atom; H goes to a terminal F that isn't bonded to that Hf atom; H goes to a bridging F of the same Hf atom; H goes to a bridging F that isn't bonded to that Hf atom. 6 of the lowest paths were then tried in DFT. The record gives one that runs downhill from the gas if there is one, and otherwise the lowest, preferring those without side reactions. A lower path, or another reaction altogether, may exist. Any barrier between the gas and the path's start wasn't searched for in DFT. Where a path's products lie above its saddle, it was ranked mostly by their energy in the potential. The potential also searched for deeper bound states, from about 30 starts in which the ligand had already passed. By the potential, none was deep enough for its rise to the products to exceed the path's largest.", "zero_point_terms": "They are harmonic, from the vibrations of 5 atoms at and around the reacting bonds, with all the others held.", "warnings": "The optimiser's points go through the program's interface for dynamics, which can warn of a trajectory's energy whenever the search jumps to an unrelated structure. A real change of electronic state at a given structure shows against its single point, and is then listed as a doubt."}, "known_errors": ["This sort missed our check against the temperatures at which chlorosilanes begin to exchange Cl for F on fluoride powders, which tests only an order. Over 14 cases, the path's highest point over the free reagent in r²SCAN+rVV10 put 16 of 22 like pairs (73%) in the measured order, where the mark was 75% and chance gives 50%. No other reagent or sort of surface was tested. Si(CH₃)₄, which doesn't react, lay above SiCl₄ on 5 of the 5 fluorides that have both values, where the mark was 5 of 6. No single step's measured barrier was found.", "A search with twice the effort and another seed led DFT to a highest saddle or a product over 0.1 eV lower in 8 of 28 repeated cases (by up to 1.19 eV), and to another sort of outcome in 3. On bare oxides alone, it found a lower one in 4 of 7. A finer k-mesh changed 14 cases' energies by 0.003 eV on average (0.4% of their mean size), and by at most 0.01.", "Molecules and crystals passed our check of the changes between like cases, against measured or tabulated enthalpies, which include the vibrations that these energies lack. r²SCAN+rVV10's mean errors, with their shares of the enthalpies' mean size, were 0.17 eV (5%) for 19 sublimations of halides, 0.10 eV (9%) for 13 gaseous dimers and adducts, 0.31 eV (33%) for 9 gas reactions that each exchange two to four F for Cl (half of it from InF₃ alone) and 0.33 eV (35%) for 4 reactions that form gaseous acetylacetonates. In the first two groups its values mostly lie above the enthalpies. On r²SCAN+rVV10's structures the four shares were 4, 8, 50 and 52% in HSE06-D3(BJ); 11, 10, 39 and 46% in rev-vdW-DF2; 43, 42, 41 and 53% in RPBE; 4, 5, 35 and 24% in ωB97M-V.", "Energies are electronic ones, extrapolated to no smearing, with no zero-point, thermal or entropy terms and no spin–orbit coupling. They hold for this slab and coverage, and the slab's size wasn't varied for this case."], "doubts": ["Some of these results are doubtful; see the notes after them."], "reacting_bonds": {"site_and_mechanism": "H goes to a terminal F that isn't bonded to that Hf atom", "bonds_to_form": ["Cl134–Hf112", "H133–F127"], "bonds_to_break": ["H133–Cl134"], "bonds_free_to_break_or_stay": ["F127–Hf107"]}, "outcome": "No saddle was found on this path. The atoms were dragged into the product's bonding, and fell out of it when they were let go. So as far as it was followed, the step needs only the rise to the products apart. The rest of the way to the gas wasn't calculated.", "values": [{"quantity": "rise with no saddle", "definition": "The energy of the products apart less that of the path's start. r²SCAN+rVV10 found no saddle on the way. The other methods didn't test for one.", "eV": {"r²SCAN+rVV10": 0.86, "HSE06-D3(BJ)": 0.68, "rev-vdW-DF2": 0.73, "RPBE": 0.39, "ωB97M-V": 0.77}, "agreement": "The slab's 4 methods with dispersion span 0.18 eV, or 21% of r²SCAN+rVV10's value.", "zero_point_term_to_add_eV": {"r²SCAN+rVV10": -0.02}}, {"quantity": "largest rise", "definition": "Each method's own largest rise from one state to a later one, between the reactants and the products, among the states that it calculated. In r²SCAN+rVV10 it's from the path's start to the products apart.", "eV": {"r²SCAN+rVV10": 0.86, "HSE06-D3(BJ)": 0.68, "rev-vdW-DF2": 0.73, "RPBE": 0.64, "ωB97M-V": 0.77}, "agreement": "The slab's 4 methods with dispersion span 0.18 eV, or 21% of r²SCAN+rVV10's value.", "zero_point_term_to_add_eV": {"r²SCAN+rVV10": -0.02}}, {"quantity": "adsorption energy", "definition": "The energy of the path's start less that of the reactants apart. It's negative where the gas binds, before it reacts. Only places near the reacting sites were searched.", "eV": {"r²SCAN+rVV10": -0.4, "HSE06-D3(BJ)": -0.42, "rev-vdW-DF2": -0.28, "RPBE": 0.25, "ωB97M-V": -0.36}, "agreement": "The slab's 4 methods with dispersion agree on the sign, and span 0.14 eV, or 35% of r²SCAN+rVV10's value. RPBE, without dispersion, has the opposite sign to r²SCAN+rVV10.", "zero_point_term_to_add_eV": {"r²SCAN+rVV10": 0.06}}, {"quantity": "reaction energy", "definition": "The energy of the products apart less that of the reactants apart. It's negative where the step releases energy. The surface after was relaxed from this path's end, and may not be in its lowest form.", "eV": {"r²SCAN+rVV10": 0.46, "HSE06-D3(BJ)": 0.26, "rev-vdW-DF2": 0.45, "RPBE": 0.64, "ωB97M-V": 0.41}, "agreement": "The slab's 4 methods with dispersion agree on the sign, and span 0.20 eV, or 43% of r²SCAN+rVV10's value. RPBE, without dispersion, has the same sign as r²SCAN+rVV10.", "zero_point_term_to_add_eV": {"r²SCAN+rVV10": 0.04}}], "notes": ["Once the gas had left, the ligand moved to another atom, from Hf112 to Hf107.", "DFT also converged a saddle of a proposed path, at +0.39 eV from the reactants apart, which isn't on the path that is given."], "states": {"about": "All of these are r²SCAN+rVV10's, unless a key names another method. An atom's number is its place in the cell, and a bonded neighbour is any atom within about 1.3 times the sum of the covalent radii, which at a saddle can be a mere contact. Energies count from the surface before the step, with any arriving gas far away. Stiff vibrations are the harmonic ones above 1300 cm⁻¹, of the atoms around the reacting bonds alone. A slab's gap and edges are those of the whole thin slab at its k-points, surface states and underside included, so they aren't the material's own. Where a molecule has no bound empty level, its LUMO is a state of its box. The dipole is the whole cell's, and is positive where its positive end is on top.", "in_order": [{"state": "the surface before the step", "is": "a minimum", "lengths_Å": {"F127–Hf107": 1.89}, "bonded_neighbours_Å": {"Hf107": "F127 1.89, F122 2.04, F100 2.18, F95 2.28, F124 2.35, O109 2.14, O91 2.20, O79 2.45, O89 2.58", "Hf112": "F131 1.89, F102 2.18, F119 2.21, F122 2.32, F116 2.42, O109 2.02, O89 2.15, O86 2.17", "F127": "Hf107 1.89"}, "bader_charges_e": {"Hf107": 2.82, "Hf112": 2.82, "F127": -0.67}, "gap_eV": {"r²SCAN+rVV10": 5.26, "HSE06-D3(BJ)": 6.45}, "band_edges_from_the_vacuum_eV": {"r²SCAN+rVV10": {"highest_filled": -9.73, "lowest_empty": -4.48}, "HSE06-D3(BJ)": {"highest_filled": -10.62, "lowest_empty": -4.17}}, "dipole_e_Å": 0.02}, {"state": "the arriving gas", "is": "a molecule of HCl", "lengths_Å": {"H133–Cl134": 1.28}, "stiff_vibrations_per_cm": [2969], "bonded_neighbours_Å": {"H133": "Cl134 1.28", "Cl134": "H133 1.28"}, "bader_charges_e": {"H133": 0.29, "Cl134": -0.29}, "homo_lumo_gap_eV": {"r²SCAN+rVV10": 7.77, "HSE06-D3(BJ)": 8.29}}, {"state": "the path's start", "is": "a minimum", "energy_eV": -0.4, "lengths_Å": {"Cl134–Hf112": 4.34, "H133–F127": 1.74, "H133–Cl134": 1.3, "F127–Hf107": 1.92}, "stiff_vibrations_per_cm": [2701], "bonded_neighbours_Å": {"Hf107": "F127 1.92, F122 2.07, F95 2.19, F100 2.22, O109 2.10, O91 2.14, O79 2.25, O89 2.37", "Hf112": "F131 1.88, F102 2.16, F119 2.19, F122 2.27, F116 2.37, O109 2.02, O86 2.19, O89 2.20", "F127": "Hf107 1.92", "H133": "Cl134 1.30", "Cl134": "H133 1.30, Hf104 3.03"}, "bader_charges_e": {"Hf107": 2.81, "Hf112": 2.82, "F127": -0.7, "H133": 0.4, "Cl134": -0.35, "sum over the atoms from the gas": 0.05}, "gap_eV": {"r²SCAN+rVV10": 5.06, "HSE06-D3(BJ)": 6.11}, "dipole_e_Å": 0.03, "other_bonds_since_the_reactants": "Hf104–Cl134 formed, and Hf107–F124 parted"}, {"state": "the path's end", "is": "no minimum, but the point to which the atoms were dragged", "energy_eV": 0.34, "lengths_Å": {"Cl134–Hf112": 3.06, "H133–F127": 0.98, "H133–Cl134": 1.96, "F127–Hf107": 2.2}, "other_bonds_since_the_reactants": "Hf104–Cl134 formed, and Hf107–F124 parted"}, {"state": "the surface after the step", "is": "a minimum", "lengths_Å": {"Cl134–Hf112": 4.3}, "bonded_neighbours_Å": {"Hf107": "F122 2.05, F100 2.18, F95 2.21, O109 2.09, O91 2.16, O79 2.31, O89 2.41, Cl134 2.39", "Hf112": "F131 1.88, F102 2.15, F119 2.19, F122 2.31, F116 2.37, O109 2.01, O86 2.19, O89 2.19", "Cl134": "Hf107 2.39"}, "bader_charges_e": {"Hf107": 2.74, "Hf112": 2.82, "Cl134": -0.6}, "gap_eV": {"r²SCAN+rVV10": 4.47, "HSE06-D3(BJ)": 5.48}, "band_edges_from_the_vacuum_eV": {"r²SCAN+rVV10": {"highest_filled": -9.13, "lowest_empty": -4.66}, "HSE06-D3(BJ)": {"highest_filled": -9.83, "lowest_empty": -4.35}}, "dipole_e_Å": -0.1, "other_bonds_since_the_reactants": "Hf107–Cl134 formed, and Hf107–F124 parted"}, {"state": "the leaving gas", "is": "a molecule of HF", "lengths_Å": {"H133–F127": 0.92}, "stiff_vibrations_per_cm": [4093], "bonded_neighbours_Å": {"F127": "H133 0.92", "H133": "F127 0.92"}, "bader_charges_e": {"F127": -0.72, "H133": 0.72}, "homo_lumo_gap_eV": {"r²SCAN+rVV10": 9.74, "HSE06-D3(BJ)": 10.74}}]}, "structures": {"about": "Positions in Å of the reacting groups and the atoms that hold them, with the vacuum along +z. The minima and saddles are r²SCAN+rVV10's. The slab is periodic in its plane, so two bonded atoms may be printed a cell apart.", "the path's start": "Hf104 10.10 -0.41 14.65; Hf107 7.63 1.92 14.58; Hf112 10.47 3.32 15.06; F127 7.20 1.01 16.22; H133 8.33 0.49 17.43; Cl134 9.50 -0.06 17.59", "the surface after the step": "Hf104 -1.82 -0.39 14.58; Hf107 -4.23 1.91 14.64; Hf112 -1.38 3.35 15.04; Cl134 -4.33 0.68 16.69"}, "notes_on_the_results": {"doubts": ["The path was followed only to where the leaving halogen is still bonded to the surface, so a saddle may follow, and the rise may be larger."]}, "run_times": ["search for a molecule's low forms with the learned potential OrbMol-v2, 2 runs (2 atoms): 9 to 16 s each on 8 vCPUs (AMD EPYC).", "search for the step's paths with the learned potential PET-MAD and D3(BJ) (134 atoms): 3,072 s on 16 vCPUs (AMD EPYC).", "r²SCAN+rVV10 relaxation, with the learned potential PET-MAD choosing the steps, 10 runs (132 to 134 atoms): 49 to 178 s each on 16 vCPUs (AMD EPYC).", "r²SCAN+rVV10 single point, with a search for lower electronic states, 12 runs (132 to 134 atoms): 107 to 164 s each on 16 vCPUs (AMD EPYC).", "r²SCAN+rVV10 relaxation of a molecule in the DFT code, with the learned potential PET-MAD choosing the steps, 3 runs (2 atoms): 9 to 20 s each on 8 vCPUs (AMD EPYC).", "r²SCAN+rVV10 single point of a molecule in the DFT code, with a search for lower electronic states, 5 runs (2 atoms): 14 to 37 s each on 8 vCPUs (AMD EPYC).", "r²SCAN+rVV10 search for saddles and their ends in the DFT code, with the learned potential PET-MAD choosing the steps (134 atoms): 3,241 s on 16 vCPUs (AMD EPYC).", "rev-vdW-DF2 single point of a molecule in the DFT code, with a search for lower electronic states, 4 runs (2 atoms): 14 to 21 s each on 8 vCPUs (AMD EPYC).", "RPBE single point of a molecule in the DFT code, with a search for lower electronic states, 4 runs (2 atoms): 8 to 9 s each on 8 vCPUs (AMD EPYC).", "HSE06-D3(BJ) single point of a molecule in the DFT code, with a search for lower electronic states, 4 runs (2 atoms): 13 to 19 s each on 8 vCPUs (AMD EPYC).", "ωB97M-V single point of a molecule in the DFT code, with a search for lower electronic states, 4 runs (2 atoms): 36 to 66 s each on 8 vCPUs (AMD EPYC).", "rev-vdW-DF2 single point, with a search for lower electronic states, 3 runs (132 atoms): 51 to 74 s each on 16 vCPUs (AMD EPYC).", "RPBE single point, with a search for lower electronic states, 3 runs (132 atoms): 47 to 64 s each on 16 vCPUs (AMD EPYC).", "HSE06-D3(BJ) single point, with a search for lower electronic states, 2 runs (132 atoms): 23 to 24 s each on one H200.", "ωB97M-V single point, with a search for lower electronic states, 2 runs (132 atoms): 54 to 57 s each on one H200.", "rev-vdW-DF2 single points on 2 structures in the DFT code, with a search for lower electronic states (134 atoms): 146 s on 16 vCPUs (AMD EPYC).", "RPBE single points on 2 structures in the DFT code, with a search for lower electronic states (134 atoms): 108 s on 16 vCPUs (AMD EPYC).", "HSE06-D3(BJ) single points on 2 structures in the DFT code, with a search for lower electronic states (134 atoms): 42 s on one H200.", "ωB97M-V single points on 2 structures in the DFT code, with a search for lower electronic states (134 atoms): 112 s on one H200.", "r²SCAN+rVV10 force constants by finite differences in the DFT code, 3 runs (132 to 134 atoms): 206 to 327 s each on 16 vCPUs (AMD EPYC).", "r²SCAN+rVV10 force constants by finite differences in the DFT code, 2 runs (2 atoms): 25 to 41 s each on 8 vCPUs (AMD EPYC).", "search for bound states with the learned potential PET-MAD and D3(BJ) (134 atoms): 341 s on 16 vCPUs (AMD EPYC).", "search for low forms with the learned potential PET-MAD and D3(BJ) (132 atoms): 1,632 s on 16 vCPUs (AMD EPYC).", "HSE06-D3(BJ) single point, with a search for lower electronic states (132 atoms): 23 s on one H100.", "ωB97M-V single point, with a search for lower electronic states (132 atoms): 61 s on one H100.", "r²SCAN+rVV10 relaxation of a molecule in the DFT code, with the learned potential OrbMol-v2 choosing the steps, 2 runs (2 atoms): 12 to 13 s each on 16 vCPUs (AMD EPYC)."]}